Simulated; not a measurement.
{"formula": "Y2Fe3Ir", "space_group": "P6_3/mmc", "property": "Mössbauer parameters", "of": {"nucleus": "193Ir"}, "method": {"name": "r²SCAN", "program": "dft", "known_error": "These runs use the DFT code's usual PAW data, as the ground state did."}, "notes": ["The hyperfine field rests on the calculated magnetic order, leaves out its orbital and dipolar parts, which can be as large, and isn't given as a value. It has hardly been tested at this nucleus, and may be several times off.", "Spin–orbit coupling is left out, which can move the gradients at and beside Ir. In our tests it moved some heavy elements' by next to nothing, and Bi's in Bi₂Se₃ by over half.", "The gradients are those of the magnetic state, whose order, uneven filling of the orbitals or slight distortion can give a site a gradient or an asymmetry that the structure's symmetry forbids.", "The remaining notes are on the crystal's structure and ground state.", "r²SCAN puts the magnetic metals Cr, Fe and Co too low in energy beside many of their compounds, so one that has been made can seem unstable, most of all where that element is among its competing phases.", "r²SCAN can give a metal moments that are too large, or that the real one lacks, and can choose the wrong order."], "values": {"sites": {"Ir": {"isomer_shift_mm_per_s": 1.54, "quadrupole_splitting_mm_per_s": -2.82, "Vzz_1e21_V_per_m2": -18.3, "asymmetry": 0, "Vzz_axis": "along c", "contact_hyperfine_field_T": null}}}, "structure": {"cell": {"a": 5.198, "c": 8.809}, "sites": [["Y", "4f", "1/3", "2/3", 0.0629], ["Fe", "6h", 0.834, 0.668, 0.25], ["Ir", "2a", 0, 0, 0]], "relaxed_in": "r²SCAN", "starting_structure": "a guess, made by putting other elements into a structure that a learned potential had relaxed, and scaling its cell"}, "ground_state": {"method": "r²SCAN", "program": "dft", "energy_above_hull_meV_per_atom": 99, "magnetic_order": "ferromagnetic"}, "notes_on_the_results": {"notes": ["The parameters are for atoms at rest. Velocities are for the γ ray of 73 keV. The splitting has the sign of eQVzz, for the ground level's tabulated quadrupole moment Q of +751 mb (Stone, IAEA, INDC(NDS)-0833, 2021).", "At Ir the calculation gives a contact hyperfine field of −35.7 T, counted as positive along the crystal's net spin moment.", "By Löwdin's projections in the DFT code, Ir's d orbitals hold 8.10 electrons, and dxy + dx²−y² − (dxz + dyz)/2 − dz² is +0.07, with z along the axis of Vzz. These counts move charge from anions to cations, so they compare only between sites with like neighbours, and to about 0.03 electron. A positive imbalance makes Vzz more positive, but uneven p orbitals, which aren't counted, often outweigh it.", "The isomer shift is against Ir metal, from the density at the nucleus by a straight line that is fitted to the measured shifts of 7 sites. So few sites make the known error itself unsure, and five of them are complex ions, which we calculated in salts of our own choice."]}, "run_times": {"this_property": ["r²SCAN single point with electric field gradients (12 atoms, 1,152 k-points, spin-polarised): 3.2 min on 4 vCPUs (Intel Xeon).", "r²SCAN single point with electric field gradients on a coarser k-mesh as a check (12 atoms, 600 k-points, spin-polarised): 72 s on 4 vCPUs (Intel Xeon).", "r²SCAN single point (12 atoms, 600 k-points, spin-polarised): 35 s on 16 vCPUs (Intel Xeon).", "Together these used 27 vCPU-minutes."]}}